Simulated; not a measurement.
{"formula": "Ag3NpF8", "space_group": "I4/mmm", "property": "plasma frequency and Fermi velocity", "method": {"name": "r²SCAN+U (U = 1 eV on Np)", "program": "The DFT code and BoltzTraP2 26.3.1", "known_error": "In our tests on 28 metals, its plasma frequencies missed the measured ones by 13% in the median and were mostly too high, most of all in the magnets Fe and FeSn, at 1.7 and 2.6 times the measured."}, "notes": ["BoltzTraP2 interpolated the bands from 1881 irreducible k-points. The sums over the Fermi surface are at 300 K, without spin–orbit coupling. The plasma frequency is Drude's, unscreened. All electrons are taken to have one mean free path λ, which isn't calculated. Correlations that make electrons heavier are left out.", "In reality an actinide's 5f bands are much changed by spin–orbit coupling and by correlation, which are left out, so these figures are only a rough guide wherever those bands reach the Fermi level.", "These figures depend on the U, and this method can leave a real Mott insulator metallic.", "These are the figures of the magnetic order that is given, and can change much with that order.", "The remaining notes are on the crystal's structure and ground state.", "The ground state's moments on neptunium are the spins alone, without the orbital moments that spin–orbit coupling brings. The real moments on neptunium, and their order, may be quite different, or they may vanish.", "r²SCAN+U can choose the wrong magnetic order, or give one to a crystal that really has none."], "caution": "The crystal's structure or ground state is in some doubt; see the notes after the results.", "structure": {"cell": {"a": 5.568, "c": 11.142}, "sites": [["Ag", "2a", 0, 0, 0], ["Ag", "4d", 0, 0.5, 0.25], ["Np", "2b", 0, 0, 0.5], ["F", "16m", 0.2345, 0.2345, 0.3833]], "relaxed_in": "r²SCAN+U (U = 1 eV on Np)", "starting_structure": "a calculated one, made by putting other elements into a structure from the Materials Project or the Crystallography Open Database and relaxing it with the learned potential PET-OMat"}, "values": {"plasma_frequency_eV": 0.88, "rms_fermi_velocity_1e5_m_per_s": 0.8, "resistivity_times_mean_free_path_1e-16_ohm_m2": 54.9, "lowest_plasma_frequency_eV": 0.31, "highest_plasma_frequency_eV": 1.06, "resistivity_times_mean_free_path_along_best_axis_1e-16_ohm_m2": 38.8, "resistivity_times_mean_free_path_along_worst_axis_1e-16_ohm_m2": 324, "spin_polarisation_of_current_percent": 100}, "ground_state": {"method": "r²SCAN+U", "program": "dft", "energy_above_hull_meV_per_atom": 5, "magnetic_order": "ferromagnetic"}, "notes_on_the_results": {"notes": ["The plasma frequency is 1.06 eV in the ab plane and 0.31 along c, with a root mean square of 0.88.", "The resistivity times λ is 38.8 × 10⁻¹⁶ Ω m² in the ab plane and 324 along c, with a harmonic mean of 54.9.", "The mean plasma frequency is 0.88 eV for the majority spin and 0.00 eV for the minority spin, which add in squares. In these sums the two spins have 0.66 and 0.00 states per eV and atom. With one relaxation time, the current's spin polarisation is 100%, in favour of the majority spin.", "The remaining notes are on the crystal's structure and ground state.", "The ground state's Fermi level lies about 0.1 eV below a gap of about 1.8 eV, with 1 hole between them for every 12 atoms.", "The crystal comes out as a metal with its U, which suits insulators: a U favours moments, and an order of charges or orbitals that would open a gap can be missed."]}, "run_times": {"this_property": ["r²SCAN+U single point with band energies, 13 runs (12 atoms, 600 k-points, spin-polarised): from 34 s (bands at 50 k-points) to 1.7 min (bands at 470 k-points) on 16 vCPUs (Intel Xeon), summing to 15 min.", "BoltzTraP2, band interpolation and Boltzmann transport, 5 runs (12 atoms, 14 bands): from 4 s (50 irreducible k-points) to 28 s (1,881 irreducible k-points) on 4 vCPUs (AMD EPYC), summing to 49 s.", "Together these used 4.1 vCPU-hours."]}}